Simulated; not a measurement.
{"material": "amorphous SiO₂/largely crystalline HfO₂ with an oxide layer of 75% U and 25% Te", "family": "dipole layers between amorphous silica and largely crystalline hafnia", "design": {"dopant": "Te", "codopant": "U", "share": 75}, "added_cations_1e14_per_cm2": {"Te": 1.81, "U": 5.44}, "method": "Learned potentials made this structure. NEP89 quenched the two films, and PET-MAD relaxed them, and then, with every mass set to 25 u, melted the middle of the stack at 5000 K, held it at 3200 K for 4.5 ps, cooled it to 1400 K in 9 ps and then to 100 K, and relaxed it. r²SCAN at 500 eV (PAW, Γ point, dipole correction) then relaxed it for up to 12 steps, towards 0.12 eV/Å. Atoms tagged 0 stayed where the potentials put them, and those tagged 2 moved as one body. The undoped stacks' and crystalline oxides' values were calculated beforehand in the DFT code, with the same PAW files. A threshold shift is the vacuum step of a blank, which is the same stack with a layer of HfO₂, less this stack's.", "check_against_measurements": "This method missed its check: for six elements, differences between mean shifts were 0.32 V off, where 0.25 was allowed and predicting no change gives 0.44. That supports a large change's direction, and not its size. The other quantities are unchecked. No measured shift was compared for Te. No measured shift was compared for U.", "limits": "There is no silicon channel, gate metal or fixed charge, and the layer was put at the interface by hand. The potentials have no explicit long-range electrostatics. PET-MAD's energies favour large dipoles more than r²SCAN's do, so it probably exaggerates differences between layers. The slab's free faces can set its gap. The melt's height is fixed by an assumed volume for each oxide, which the added thickness mostly repeats.", "note": "This is one small glass. Its step scatters from glass to glass by 0.6 to 1.2 V, depending on the layer, so only the mean of many is a prediction. A state's shares are as the DFT code divides it among the atoms, and another division would give other shares.", "zero_of_the_shifts": "The blank only adds HfO₂ to HfO₂, which should shift nothing, yet its vacuum step lies 0.26 ± 0.05 V from that of the stack with no layer, for an unknown cause. So the zero of these shifts is unsure by about that much, and those from the blank were mostly more negative than the measured ones.", "threshold_shift_of_all_cells_V": {"mean": -0.305, "standard_error": 0.071, "cells": 121, "mean_from_the_stack_with_no_layer": -0.029}, "r2SCAN": {"vacuum_step_hafnia_less_silica_eV": -0.897, "slab_gap_eV": 1.213, "highest_filled_state_shares": {"O": 0.96, "Si": 0.0, "Hf": 0.04, "U": 0.0, "Te": 0.0}, "lowest_empty_state_shares": {"O": 0.1, "Si": 0.0, "Hf": 0.01, "U": 0.9, "Te": 0.0}, "threshold_shift_V": -0.78, "largest_force_left_eV_per_angstrom": 0.688, "dopants": {"Te": {"effective_coordination_number": 3.23, "oxygen_bond_angstrom": 1.919, "share_of_its_oxygens_on_Si": 0.17, "share_of_its_oxygens_on_Hf": 0.67}, "U": {"effective_coordination_number": 4.12, "oxygen_bond_angstrom": 1.991, "share_of_its_oxygens_on_Si": 0.15, "share_of_its_oxygens_on_Hf": 0.74}}, "Si_O_Si_bridges": 44, "oxygens_on_one_Si": 8, "O_O_bonds": 0}, "structure_from_the_learned_potentials": {"cell_angstrom": [10.5, 10.5, 31.0], "elements": "O O O O Si O O Si Si Si O O Si O O O O Si Si O O O O O Si Si O Si O O O O O Si Si Si O Si Si Si Si O O O O O O Si O O O O O O O O O O Si Si Si O O Si O O Si O O O Si O O O Hf O O Hf O O O Hf O O Hf O Hf Hf O O O O Hf Hf Hf O O O Hf Hf O O O O O O O Hf Hf Hf Hf O O Hf Hf O O O O Hf O O Hf Hf O Hf O Hf O O O Hf O O O O O O Hf O O O O O O O O O U O O O O O O O U U Te U O U O O O O O O O O O U O Te", "tags": "010010111110011101101110100110101000000001110010011010100001000001101110212112121222212221121112211222222211111112221111121121121212121222221211111111111111111111111111111111", "positions_angstrom": [[6.782, 2.084, 7.689], [8.929, 8.529, 10.91], [2.41, 1.189, 8.486], [6.141, 0.869, 5.449], [1.49, 6.308, 12.254], [6.708, 7.78, 6.718], [4.468, 8.255, 11.571], [9.004, 1.24, 13.551], [10.261, 5.058, 10.01], [5.438, 7.061, 11.079], [2.083, 3.063, 12.244], [4.824, 8.987, 5.57], [7.979, 6.825, 7.136], [5.193, 1.38, 12.497], [1.191, 5.041, 16.057], [1.916, 7.866, 12.274], [10.348, 5.186, 8.371], [2.5, 0.39, 9.911], [8.302, 7.31, 10.036], [9.706, 1.882, 8.092], [1.34, 1.129, 10.787], [6.728, 7.494, 10.262], [0.849, 5.958, 10.814], [5.014, 4.557, 7.886], [5.441, 0.586, 11.166], [10.426, 5.354, 6.756], [1.465, 5.712, 6.304], [0.735, 2.411, 11.588], [2.102, 9.361, 9.533], [2.702, 5.34, 8.582], [10.469, 3.528, 10.617], [10.083, 3.88, 6.199], [10.337, 1.955, 12.877], [9.359, 0.531, 8.926], [7.016, 2.098, 6.076], [4.957, 0.007, 6.178], [5.346, 5.989, 5.628], [6.513, 0.741, 8.546], [1.21, 9.049, 8.21], [5.143, 7.518, 6.237], [9.977, 2.309, 6.545], [5.932, 6.253, 12.406], [3.246, 9.849, 13.379], [7.38, 7.466, 19.712], [9.336, 6.486, 6.26], [7.905, 10.429, 8.565], [3.938, 0.247, 10.61], [2.366, 6.455, 7.455], [0.948, 1.643, 6.21], [4.685, 6.15, 10.009], [6.052, 1.414, 9.92], [7.331, 5.355, 7.325], [4.631, 3.814, 12.946], [8.602, 1.874, 5.736], [3.835, 3.767, 10.348], [1.222, 7.476, 8.0], [6.362, 3.542, 5.676], [3.753, 7.246, 7.101], [2.174, 0.802, 6.89], [3.374, 8.356, 12.782], [5.979, 4.816, 6.606], [10.334, 9.829, 8.485], [5.356, 10.391, 7.775], [4.13, 4.898, 9.203], [1.809, 9.721, 6.862], [0.534, 5.965, 13.529], [3.395, 3.951, 11.923], [3.577, 0.885, 6.07], [9.142, 0.65, 10.538], [2.91, 5.477, 12.29], [8.337, 9.971, 11.397], [8.545, 7.534, 8.456], [7.675, 5.619, 23.724], [2.512, 1.639, 21.923], [2.423, 6.738, 24.021], [2.021, 9.427, 17.8], [9.042, 0.975, 15.148], [9.425, 1.486, 24.022], [10.457, 8.97, 19.716], [7.673, 8.145, 23.532], [8.814, 10.246, 12.912], [4.173, 4.154, 25.121], [4.165, 2.898, 23.538], [5.923, 8.111, 25.484], [2.423, 1.489, 24.022], [6.996, 3.96, 20.64], [5.925, 6.737, 24.016], [4.172, 9.403, 25.119], [2.426, 5.304, 25.551], [9.641, 1.751, 21.679], [4.301, 9.07, 16.109], [0.67, 8.144, 23.535], [7.44, 8.408, 21.458], [0.079, 8.612, 17.555], [4.172, 7.945, 21.37], [5.926, 5.302, 25.544], [0.671, 2.895, 23.54], [7.615, 5.167, 18.142], [9.693, 0.326, 19.781], [5.924, 1.487, 24.021], [9.424, 2.859, 25.492], [2.421, 8.111, 25.49], [5.923, 0.051, 25.547], [2.424, 0.053, 25.548], [4.173, 0.372, 23.728], [7.673, 2.895, 23.536], [3.924, 2.177, 14.842], [3.885, 8.241, 17.975], [5.169, 2.431, 18.028], [4.058, 0.417, 21.03], [2.186, 0.954, 18.132], [5.948, 6.955, 21.897], [2.753, 6.595, 17.515], [0.673, 9.4, 25.119], [7.674, 9.399, 25.117], [9.424, 0.05, 25.549], [1.446, 6.87, 19.759], [10.451, 6.541, 17.695], [1.688, 0.995, 16.061], [8.516, 1.611, 16.977], [9.888, 0.105, 17.77], [7.674, 0.37, 23.73], [0.937, 2.626, 21.349], [0.88, 8.056, 21.382], [9.423, 8.108, 25.487], [5.933, 2.43, 14.001], [2.563, 9.431, 21.477], [7.675, 4.153, 25.117], [7.159, 10.351, 17.308], [9.422, 5.302, 25.546], [10.004, 2.966, 16.673], [0.674, 4.151, 25.124], [8.63, 1.978, 19.107], [5.922, 2.862, 25.489], [0.945, 1.318, 19.764], [0.674, 0.368, 23.729], [0.676, 5.617, 23.73], [2.422, 2.862, 25.494], [9.425, 6.736, 24.017], [4.165, 8.147, 23.534], [6.112, 1.483, 19.432], [4.172, 5.621, 23.729], [8.851, 5.816, 10.412], [9.429, 7.501, 21.842], [1.052, 4.162, 20.038], [2.066, 3.102, 17.485], [6.687, 2.435, 16.713], [8.018, 10.346, 20.841], [6.233, 5.906, 19.045], [5.677, 1.568, 21.915], [3.874, 7.36, 13.967], [6.695, 10.005, 11.354], [4.432, 6.776, 19.644], [8.77, 8.377, 16.582], [4.289, 5.216, 15.732], [4.061, 0.959, 17.177], [5.158, 5.736, 14.222], [6.86, 8.966, 16.094], [10.401, 6.325, 15.401], [7.362, 2.131, 20.903], [5.762, 7.561, 17.517], [1.615, 5.391, 18.506], [7.734, 2.168, 13.249], [5.845, 0.357, 14.91], [3.561, 1.637, 19.465], [6.635, 7.647, 14.817], [6.542, 4.347, 14.515], [2.459, 6.876, 21.964], [5.548, 9.472, 21.588], [0.819, 7.937, 15.67], [4.907, 4.333, 18.531], [3.775, 0.292, 15.182], [4.139, 9.374, 19.552], [1.169, 2.948, 15.768]]}, "structure_after_r2SCAN": {"cell_angstrom": [10.5, 10.5, 31.0], "elements": "O O O O Si O O Si Si Si O O Si O O O O Si Si O O O O O Si Si O Si O O O O O Si Si Si O Si Si Si Si O O O O O O Si O O O O O O O O O O Si Si Si O O Si O O Si O O O Si O O O Hf O O Hf O O O Hf O O Hf O Hf Hf O O O O Hf Hf Hf O O O Hf Hf O O O O O O O Hf Hf Hf Hf O O Hf Hf O O O O Hf O O Hf Hf O Hf O Hf O O O Hf O O O O O O Hf O O O O O O O O O U O O O O O O O U U Te U O U O O O O O O O O O U O Te", "tags": "010010111110011101101110100110101000000001110010011010100001000001101110212112121222212221121112211222222211111112221111121121121212121222221211111111111111111111111111111111", "positions_angstrom": [[6.782, 2.084, 7.689], [8.863, 8.54, 10.964], [2.41, 1.189, 8.486], [6.141, 0.869, 5.449], [1.518, 6.522, 12.144], [6.708, 7.78, 6.718], [4.501, 8.286, 11.575], [9.093, 1.367, 13.482], [10.266, 5.176, 10.013], [5.474, 7.116, 11.042], [2.212, 3.14, 12.308], [4.824, 8.987, 5.57], [7.979, 6.825, 7.136], [5.203, 1.638, 12.336], [1.248, 5.585, 16.146], [2.015, 8.041, 12.353], [10.348, 5.186, 8.371], [2.506, 0.411, 9.916], [8.263, 7.347, 10.026], [9.706, 1.882, 8.092], [1.401, 1.229, 10.801], [6.679, 7.595, 10.122], [0.748, 6.256, 10.756], [5.014, 4.557, 7.886], [5.439, 0.645, 11.141], [10.426, 5.354, 6.756], [1.465, 5.712, 6.304], [0.865, 2.531, 11.615], [2.083, 9.385, 9.547], [2.702, 5.34, 8.582], [10.617, 3.698, 10.686], [10.083, 3.88, 6.199], [10.458, 2.043, 12.882], [9.359, 0.531, 8.926], [7.016, 2.098, 6.076], [4.957, 0.007, 6.178], [5.346, 5.989, 5.628], [6.513, 0.741, 8.546], [1.21, 9.049, 8.21], [5.143, 7.518, 6.237], [9.977, 2.309, 6.545], [6.137, 6.444, 12.369], [3.508, 9.938, 13.462], [7.993, 8.089, 19.634], [9.336, 6.486, 6.26], [7.905, 10.429, 8.565], [3.946, 0.242, 10.62], [2.366, 6.455, 7.455], [0.948, 1.643, 6.21], [4.695, 6.133, 10.051], [6.061, 1.434, 9.895], [7.331, 5.355, 7.325], [4.741, 4.15, 12.883], [8.602, 1.874, 5.736], [3.852, 3.769, 10.343], [1.222, 7.476, 8.0], [6.362, 3.542, 5.676], [3.753, 7.246, 7.101], [2.174, 0.802, 6.89], [3.506, 8.443, 12.855], [5.979, 4.816, 6.606], [10.334, 9.829, 8.485], [5.356, 10.391, 7.775], [4.13, 4.898, 9.203], [1.809, 9.721, 6.862], [0.594, 6.165, 13.47], [3.448, 4.099, 11.903], [3.577, 0.885, 6.07], [9.154, 0.658, 10.54], [2.844, 5.6, 12.106], [8.343, 10.018, 11.435], [8.545, 7.534, 8.456], [8.272, 6.297, 23.71], [3.089, 2.261, 21.88], [3.021, 7.416, 24.007], [2.377, 9.926, 17.564], [9.024, 1.195, 15.095], [10.023, 2.164, 24.008], [11.047, 9.589, 19.69], [8.27, 8.823, 23.518], [8.876, 10.329, 12.935], [4.771, 4.832, 25.107], [4.762, 3.576, 23.524], [6.521, 8.789, 25.47], [3.02, 2.167, 24.008], [7.572, 4.573, 20.459], [6.523, 7.415, 24.002], [4.77, 10.081, 25.105], [3.024, 5.982, 25.537], [10.21, 2.35, 21.644], [4.646, 9.553, 16.07], [1.268, 8.822, 23.521], [8.059, 9.009, 21.405], [0.439, 9.167, 17.468], [4.723, 8.598, 21.448], [6.524, 5.98, 25.53], [1.269, 3.573, 23.526], [8.024, 5.912, 17.912], [10.224, 0.898, 19.761], [6.522, 2.165, 24.007], [10.022, 3.537, 25.478], [3.018, 8.789, 25.476], [6.521, 0.729, 25.533], [3.022, 0.731, 25.534], [4.77, 1.05, 23.715], [8.27, 3.573, 23.523], [3.942, 2.385, 14.488], [4.24, 8.793, 17.996], [5.547, 3.149, 18.056], [4.624, 1.136, 20.857], [2.757, 1.463, 18.144], [6.553, 7.635, 21.865], [3.22, 7.03, 17.44], [1.271, 10.078, 25.106], [8.272, 10.077, 25.104], [10.022, 0.728, 25.535], [2.17, 7.519, 19.722], [10.816, 7.194, 18.017], [1.952, 1.504, 16.128], [8.83, 2.036, 16.924], [10.143, 0.567, 17.775], [8.272, 1.048, 23.716], [1.487, 3.215, 21.319], [1.483, 8.689, 21.341], [10.02, 8.786, 25.473], [6.108, 2.661, 13.724], [3.168, 10.048, 21.38], [8.273, 4.831, 25.103], [7.452, 10.788, 17.224], [10.02, 5.98, 25.532], [10.277, 3.32, 16.383], [1.272, 4.829, 25.11], [9.056, 2.532, 19.081], [6.52, 3.54, 25.475], [1.459, 1.907, 19.703], [1.272, 1.046, 23.715], [1.273, 6.295, 23.717], [3.02, 3.54, 25.48], [10.023, 7.414, 24.004], [4.763, 8.825, 23.521], [6.473, 2.07, 19.461], [4.77, 6.299, 23.716], [8.804, 5.844, 10.406], [10.002, 8.159, 21.794], [1.442, 4.857, 20.082], [2.324, 3.639, 17.506], [7.108, 2.992, 16.854], [8.55, 10.96, 20.828], [6.757, 6.593, 19.038], [6.269, 2.211, 21.908], [4.008, 7.394, 14.007], [6.694, 10.09, 11.449], [4.956, 7.661, 19.632], [9.128, 8.874, 16.473], [4.634, 5.134, 15.662], [4.464, 1.742, 17.0], [5.476, 5.932, 14.235], [7.226, 9.448, 15.971], [10.564, 6.77, 15.232], [7.877, 2.733, 20.824], [6.149, 8.143, 17.46], [1.913, 6.012, 18.464], [7.868, 2.279, 12.979], [6.068, 0.874, 14.813], [4.0, 2.535, 19.399], [6.958, 8.048, 14.784], [6.839, 4.531, 14.345], [3.024, 7.504, 21.96], [6.019, 10.13, 21.284], [1.06, 8.296, 15.578], [5.443, 5.099, 18.522], [3.994, 0.65, 15.153], [4.361, 10.446, 19.144], [1.542, 3.423, 15.776]]}, "run_times": ["melt and quench of 2 cells with the learned potential PET-MAD, 64 runs (174 atoms): 2,227 to 6,177 s each on 4 vCPUs (AMD EPYC, Intel Xeon).", "r²SCAN relaxation, 127 runs (174 atoms): 573 to 6,241 s each on 16 vCPUs (AMD EPYC, Intel Xeon).", "HSE06 single point, 4 runs (174 atoms): 844 to 1,177 s each on 16 vCPUs (AMD EPYC)."]}